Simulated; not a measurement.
{"formula": "KVI4", "space_group": "P-1", "property": "magnetic ground state among collinear orders", "method": {"name": "r²SCAN+U+rVV10 (U = 1 eV on V)", "program": "dft", "known_error": "On oxides and halides with a U in our tests, it told rightly whether a magnet has a net moment or is an antiferromagnet in 158 of 184, missed measured ordered moments by 0.3 μB on average, and gave an order to 10 of 11 that really have none. Its competing phases and elements may have used any of our builds. Put on one zero, their energies agreed within 0.13 meV per atom in nine of ten, but about one magnetic run in fifty ended in another state."}, "notes": ["The moments are spins alone, and a site's is that within a sphere whose radius is about 0.4 of its atom's shortest bond.", "A label such as I1 counts that element's sites, in the structure's order.", "The values with spin–orbit coupling rest on a further run, with no atom moved and the spins started along c. All the others leave it out.", "The crystal's structure is within 0.1 Å of space group C2/m.", "In our tests on five chlorides and bromides, the gap in r²SCAN with a U was up to 1.5 eV too narrow.", "With spin–orbit coupling a gap in r²SCAN+U+rVV10 is usually too narrow, so it needn't be nearer the real one than the gap without.", "With a U, an order of the d orbitals can distort a crystal far more than it really does."], "caution": "Some of these results are doubtful; see the notes after them.", "values": {"magnetic_order": "antiferromagnetic", "kind_of_order_is_decided_in_this_method": false, "net_moment_μB_per_formula_unit": 0.0, "site_moments_μB": {"V": [2.07, -2.07], "I1": [0.05, -0.05], "I2": [0.05, -0.05]}, "with_spin_orbit": {"sizes_of_spin_moments_μB": {"V": 2.08}}, "without_it_on_the_same_k_points": {"sizes_of_spin_moments_μB": {"V": 2.07}}, "list_of_orders": [{"order": "the ground state's order (spins opposed in none of the V–V pairs at 4.16 Å, none at 7.00 Å and all at 8.57 Å)", "energy_meV_per_magnetic_atom": -0.6}, {"order": "spins opposed in none of the V–V pairs at 4.16 Å, none at 7.00 Å and half at 8.57 Å", "energy_meV_per_magnetic_atom": -0.3}, {"order": "parallel spins", "energy_meV_per_magnetic_atom": 0}, {"order": "spins opposed in none of the V–V pairs at 4.16 Å, half at 7.00 Å and none at 8.57 Å", "energy_meV_per_magnetic_atom": 0.1}, {"order": "spins opposed in all of the V–V pairs at 4.16 Å, none at 7.00 Å and all at 8.57 Å", "energy_meV_per_magnetic_atom": 22}]}, "structure": {"cell": {"a": 4.156, "b": 7.004, "c": 8.567, "alpha": 106.71, "beta": 90.11, "gamma": 106.69}, "sites": [["K", "1a", 0, 0, 0], ["V", "1f", 0.5, 0, 0.5], ["I", "2i", 0.1205, 0.2365, 0.4185], ["I", "2i", 0.365, 0.7252, 0.188]], "relaxed_in": "r²SCAN+U+rVV10 (U = 1 eV on V)", "starting_structure": "a calculated one from the Alexandria database"}, "ground_state": {"method": "r²SCAN+U+rVV10", "program": "dft", "energy_above_hull_meV_per_atom": 63}, "notes_on_the_results": {"notes": ["By their coarse meshes of k-points, the list's energies can be several meV off.", "The crystal's relaxation began in space group C2/m with 6 atoms in the primitive cell, and didn't keep that symmetry.", "The magnetic order is undecided, since the lowest states are too close to rank with confidence. One of them has a net moment of 2.0 μB per formula unit, and the values are for another. Spins are parallel out to 8.31 Å, and opposed in all of the V–V pairs at 8.57 Å and in none at 9.11 Å. The spins form alternating (001) layers, 8.2 Å apart.", "This is the lowest state found from 13 collinear starts. The list's distances and energies, per V, are from rougher runs with fewer k-points, on the structure relaxed from parallel spins. With the full k-points, and relaxed only where that promised a gain, this state lies 0.6 meV per V below parallel spins. Relaxing this order promised next to no gain, so its structure is the one to which the parallel start relaxed. The gap depends on the order: in r²SCAN+U+rVV10 and on the same k-points, another state, with a net moment of 2.0 μB per formula unit, has a gap that is 0.07 eV narrower. The list leaves out further states, from +0.1 up.", "The electrons with a U may settle in several states, and this is the lowest that a search found in this cell. The orbitals with a U have less symmetry than the starting structure, and the atoms were free to follow."]}}